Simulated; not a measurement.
{"formula": "BaP2O6", "space_group": "P2_1/c", "property": "lattice thermal conductivity", "of": {"temperature_K": 300}, "method": {"name": "the phonons' Boltzmann equation with three-phonon, four-phonon and isotope scattering, and wave-like tunnelling between branches, on forces from r²SCAN", "program": "The DFT code, and phono3py 4.13, with our own scripts for the force constants, the four-phonon rates and the isotopes' scattering", "known_error": "In our test of r²SCAN near 300 K on 44 crystals that are bonded in three dimensions, it lay typically 13% above single crystals' measured values and 50% above polycrystals', and one in ten was off by a factor of 2. Our first tests had four-phonon rates from the quartic constants alone. With this record's method, on r²SCAN's or r²SCAN+rVV10's forces from the DFT code, 68 crystals' conductivities near 300 K lay a median of 12% above their measured values, and missed them by a factor of 1.3 on average. Most of those have no molecular ion."}, "notes": ["The conductivity is a mean over directions, for the perfect lattice as it is at 0 K, whether or not that survives to this temperature.", "The force constants were fitted to the forces in 70 randomly displaced supercells, with Born charges found by perturbation theory with r²SCAN.", "The strongest bonds set the cubic forces' share, which says little of a loosely held atom.", "The carriers' medians are weighted by the heat that each mode carries, and that of the free path needn't be the product of the other two. These medians follow whichever modes still carry the heat, so more scattering can raise them.", "Branches are counted from the lowest at each wavevector.", "The phonons' mesh has 147 wavevectors, and a listed mode's share of the heat is that of all its equivalent wavevectors together. The modes nearest Γ also stand for the longer waves that the mesh misses, so their shares, and those of the lowest frequencies, depend on the mesh.", "Tunnelling between branches is in the conductivity, and is left out of the shares of the heat and of the medians.", "An element's sites are numbered in the order in which the structure lists them.", "Wavevectors q are in the reciprocal axes of the conventional cell.", "The remaining notes are on the crystal's structure and ground state.", "The gap in r²SCAN is typically 20 to 30% too narrow, by our tests."], "values": {"conductivity_W_per_m_K": 1.4, "conductivity_by_axis_W_per_m_K": {"a": 1.1, "b": 1.8, "c": 1.2}, "principal_conductivities_W_per_m_K": [1.1, 1.3, 1.8], "isotopically_pure_conductivity_W_per_m_K": 1.4, "conductivity_in_100_nm_grains_W_per_m_K": 1.2, "conductivity_by_axis_within_one_100_nm_grain_W_per_m_K": {"a": 0.95, "b": 1.6, "c": 1.1}, "frequency_below_which_heat_is_carried_in_100_nm_grains_cm-1": {"50%": 61, "90%": 509}, "percent_of_heat_by_the_lowest_three_branches_in_100_nm_grains": 45, "lattice_thermal_diffusivity_mm2_per_s": 0.71, "isochoric_heat_capacity_MJ_per_m3_K": 1.93, "heat_carriers": {"median_free_path_nm": 5.8, "median_speed_km_per_s": 2.0, "median_lifetime_ps": 3.1, "percent_of_heat_capacity_that_carries_half_the_heat": 1.5}, "frequency_below_which_heat_is_carried_cm-1": {"50%": 56, "90%": 497}, "percent_of_heat_by_frequency_cm-1": {"0 to 100": 70, "100 to 200": 9, "200 to 300": 3, "300 to 400": 3, "400 to 500": 6, "500 to 600": 5, "over 600": 5}, "percent_of_heat_by_branch": {"1": 17, "2": 20, "3": 13, "4": 3, "5": 4, "6": 1, "7 to 108": 41}, "modes_that_carry_the_most_heat": [{"branch": 3, "at": "q = (0, 1/7, 0)", "equivalent_wavevectors": 2, "frequency_cm-1": 36, "speed_km_per_s": 4.9, "lifetime_ps": 12, "percent_of_heat": 4.3}, {"branch": 3, "at": "q = (1/7, 0, 0)", "equivalent_wavevectors": 2, "frequency_cm-1": 34, "speed_km_per_s": 4.5, "lifetime_ps": 11, "percent_of_heat": 4.0}, {"branch": 2, "at": "q = (0, 1/7, 0)", "equivalent_wavevectors": 2, "frequency_cm-1": 21, "speed_km_per_s": 3.0, "lifetime_ps": 28, "percent_of_heat": 3.7}, {"branch": 2, "at": "q = (1/7, 0, 0)", "equivalent_wavevectors": 2, "frequency_cm-1": 22, "speed_km_per_s": 3.2, "lifetime_ps": 12, "percent_of_heat": 2.2}, {"branch": 1, "at": "q = (1/7, 0, −1/3)", "equivalent_wavevectors": 2, "frequency_cm-1": 25, "speed_km_per_s": 3.3, "lifetime_ps": 7.9, "percent_of_heat": 2.0}, {"branch": 1, "at": "q = (1/7, 1/7, −1/3)", "equivalent_wavevectors": 4, "frequency_cm-1": 27, "speed_km_per_s": 2.4, "lifetime_ps": 9.0, "percent_of_heat": 1.8}, {"branch": 1, "at": "q = (1/7, 0, 0)", "equivalent_wavevectors": 2, "frequency_cm-1": 21, "speed_km_per_s": 2.7, "lifetime_ps": 13, "percent_of_heat": 1.7}, {"branch": 2, "at": "q = (1/7, 0, −1/3)", "equivalent_wavevectors": 2, "frequency_cm-1": 26, "speed_km_per_s": 2.6, "lifetime_ps": 10, "percent_of_heat": 1.6}], "heat_capacity_weighted_anharmonic_linewidth_percent_of_frequency": 2.3, "cubic_forces_at_classical_thermal_displacements_percent_of_harmonic": 13, "four_phonon_percent_of_heat_carrying_phonons_scattering": 9, "tunnelling_percent_of_conductivity": 20}, "structure": {"cell": {"a": 7.539, "b": 6.932, "c": 11.783, "beta": 124.72}, "sites": [["Ba", "4e", 0.1805, 0.0967, 0.3236], ["P", "4e", 0.2069, 0.7045, 0.5781], ["P", "4e", 0.4565, 0.6068, 0.3363], ["O", "4e", 0.0648, 0.6836, 0.6281], ["O", "4e", 0.1134, 0.7255, 0.9357], ["O", "4e", 0.2901, 0.0302, 0.8174], ["O", "4e", 0.3171, 0.0029, 0.1021], ["O", "4e", 0.4069, 0.6591, 0.1849], ["O", "4e", 0.4985, 0.7087, 0.9128]], "relaxed_in": "r²SCAN", "starting_structure": "a measured one from the Crystallography Open Database"}, "ground_state": {"method": "r²SCAN", "program": "dft", "energy_above_hull_meV_per_atom": 0, "magnetic_order": "none"}, "notes_on_the_results": {"notes": ["The isotopes' scattering is by Tamura's formula, with each atom's density of modes from our own sum over 9,259 wavevectors, in place of phono3py's widths.", "The four-phonon rates are our own sum of the golden rule. Beside the quartic constants, their amplitude has the cubic ones in second order, which cancel much of the quartic term where stiff bonds swing.", "Resonances, which the three-phonon rates already count, are subtracted from the four-phonon ones, and a rate that then falls below zero is set to zero.", "The direction of the lowest principal value lies 1° from a.", "The conductivity along c may not be converged, since the mesh of phonons has no more wavevectors along c than the coarser one that checks it.", "The conductivity would be 9% higher without four-phonon scattering, and unchanged in the relaxation-time approximation.", "Our own correction for the longest sound waves, which phono3py's mesh samples poorly, gives 12% of the conductivity.", "The grains' walls are taken to scatter every phonon. The conductivity in grains includes 0.27 W/(m K) of tunnelling, which was calculated again with the walls' scattering added to the modes' widths. The values by axis within one grain include tunnelling.", "Tunnelling isn't calculated again for the mean values without four-phonon scattering and with one isotope of each element, but is held at 0.27 W/(m K).", "By the fitted force constants, the lowest optical mode at Γ is 45 cm⁻¹, with 49% of its kinetic energy on Ba and 41% on O (14% on O4 and 10% on O1); and the lowest mode of the waves that double the cell, at q = (0, 0, 1/2), is 33 cm⁻¹, moving the atoms mostly along a, with 51% of its kinetic energy on Ba, 31% on O and 18% on P. Under 40 cm⁻¹ the fit can be off by tens of cm⁻¹, and can hide a weak instability. A mode can be low because its atoms are heavy, so these shares needn't show which atom is held most loosely.", "A separate calculation of its harmonic spectrum, by frozen waves, found no imaginary mode at its own wavevectors."]}, "run_times": {"this_property": ["Drawing of randomly displaced supercells: 5 s on 4 vCPUs (Intel Xeon).", "r²SCAN single point, 74 runs: from 5 s (108 atoms, 2 k-points) to 56 s (180 atoms, 6 k-points) on 16 vCPUs, summing to 22 min.", "r²SCAN DFPT permittivity and Born charges with their ground state (36 atoms, 24 k-points, further k-points of its own for the field's response): 31 s on 16 vCPUs (AMD EPYC).", "phono3py and our own script, phonon Boltzmann transport with three-phonon scattering and randomly sampled four-phonon processes, after a fit of force constants to given forces (36 atoms, 147 three-phonon q-points): 22 min on 16 vCPUs (Intel Xeon).", "Together these used 12 vCPU-hours."]}}